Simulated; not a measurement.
{"formula": "KZn2NpCl8", "space_group": "R-3", "property": "orbital make-up of the electronic states", "method": {"name": "r²SCAN+U (U = 1 eV on Np), with Löwdin's projections of the states", "program": "dft", "known_error": "We haven't tested it with a U on an f shell, and without a U another choice of orbitals often changes a share by 10 to 60% of itself, and typically moves a centre by 0.1 eV, or by 0.3 for an early metal's d and 0.7 for a metal's p."}, "notes": ["The DFT code projects the states on free atoms' orbitals, made orthogonal by Löwdin's method, and our own script averages over energy, so counts and shares are approximate.", "A shell's centre is the mean energy of the middle 80% of its filled states, over all its element's atoms, and its marks are the means around their 10% and 90% points. Its count includes its share of the bonds, so a formally empty shell has one too.", "In our tests against measurement (in arXiv:1505.05245 and arXiv:2007.11150), r²SCAN put the d states of Zn and Cd 1.6 to 3.2 eV too high.", "Energies are from the valence-band top, and states are counted down to −12 eV, or −17 for K 3p, Zn 3d, Np 6d and Cl 3p. A shell may have gaps between its marks, so its centre is a mean and needn't be a level. Weight in a distant band can pull a mark far out, and the centre too.", "The U lowers the filled states of the shell that it acts on and raises the empty ones, so these figures depend on its size.", "In reality the 5f states of Np are much changed by spin–orbit coupling and by correlation, which are left out, so their figures are only a rough guide.", "The shares of the highest filled and the lowest empty state are means over any states that are degenerate with them. Those within 0.3 eV can differ, since a flatter band nearby can outweigh that state.", "The rest of the states lies in shells that aren't named, such as most elements' outer s, or in no orbital, as between the atoms. Most metals' empty p shells aren't projected on, so their neighbours' counts and shares take in part of that weight.", "The d shell of Np is wide enough to take in part of the neighbours' states, so its weight in the filled states can be too high.", "The remaining notes are on the crystal's structure and ground state.", "The ground state's moments on neptunium are the spins alone, without the orbital moments that spin–orbit coupling brings. The real moments on neptunium, and their order, may be quite different, or they may vanish.", "r²SCAN+U can choose the wrong magnetic order, or give one to a crystal that really has none."], "caution": "The crystal's structure or ground state is in some doubt; see the notes after the results.", "structure": {"cell": {"a": 6.408, "c": 28.347}, "sites": [["K", "3a", 0, 0, 0], ["Zn", "6c", 0, 0, 0.2557], ["Np", "3b", 0, 0, 0.5], ["Cl", "6c", 0, 0, 0.3326], ["Cl", "18f", 0.0087, 0.3262, 0.8919]], "relaxed_in": "r²SCAN+U (U = 1 eV on Np)", "starting_structure": "a calculated one from the Alexandria database"}, "values": {"filled_shells": {"K 3p": {"electrons_per_atom": 6.0, "centre_eV": -13.08, "lower_mark_eV": -13.1, "upper_mark_eV": -13.0}, "Zn 3d": {"electrons_per_atom": 10.0, "centre_eV": -6.26, "lower_mark_eV": -6.4, "upper_mark_eV": -4.9}, "Np 6d": {"electrons_per_atom": 1.6, "centre_eV": null, "lower_mark_eV": null, "upper_mark_eV": -2.5}, "Np 5f": {"electrons_per_atom": 4.2, "centre_eV": -0.26, "lower_mark_eV": -1.8, "upper_mark_eV": 0.0}, "Cl 3p": {"electrons_per_atom": 5.6, "centre_eV": -2.76, "lower_mark_eV": -4.7, "upper_mark_eV": -1.5}}, "shares_within_0.3_eV_of_the_valence_band_top_percent": {"Np 5f": 90, "Cl 3p": 9, "the rest": 1}, "shares_within_0.3_eV_of_the_conduction_band_bottom_percent": {"Np 5f": 95, "Cl 3p": 3, "the rest": 2}, "shares_of_the_highest_filled_state_percent": {"Np 5f": 86, "Cl 3p": 13, "the rest": 1}, "shares_of_the_lowest_empty_state_percent": {"Np 5f": 98, "Cl 3p": 1, "the rest": 1}, "other_spins_edge_below_the_valence_band_top_eV": 0.97, "other_spins_edge_above_the_conduction_band_bottom_eV": 0.81, "top_and_bottom_have_opposite_spins": false}, "ground_state": {"method": "r²SCAN+U", "program": "dft", "energy_above_hull_meV_per_atom": 60, "magnetic_order": "ferromagnetic", "kind_of_order_is_decided_in_this_method": false}, "notes_on_the_results": {"notes": ["Part of Np 6d lies far down, among the s bands, which pull its lower mark down to −15.4 eV, and can pull its centre too, which comes out at −5.80 eV, so neither is given as a value.", "The highest energy at which K 3p holds most of the states is −13.04 eV, and the next band begins 6.55 eV above that.", "The remaining notes are on the crystal's structure and ground state.", "The magnetic order is undecided, since the lowest states are too close to rank with confidence.", "The electrons with a U may settle in several states, and this is the lowest that a search found in this cell."]}, "run_times": {"this_property": ["r²SCAN+U single point with density of states (12 atoms, 5×5×5 k-mesh, 10×10×10 k-mesh for the density of states, spin-polarised): 58 s on 16 vCPUs (Intel Xeon)."]}}